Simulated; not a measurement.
{"material": "amorphous SiO₂/largely crystalline HfO₂ with an oxide layer of 75% Sm and 25% Ta", "family": "dipole layers between amorphous silica and largely crystalline hafnia", "design": {"dopant": "Sm", "codopant": "Ta", "share": 25}, "added_cations_1e14_per_cm2": {"Sm": 5.44, "Ta": 1.81}, "method": "Learned potentials made this structure. NEP89 quenched the two films, and PET-MAD relaxed them, and then, with every mass set to 25 u, melted the middle of the stack at 5000 K, held it at 3200 K for 4.5 ps, cooled it to 1400 K in 9 ps and then to 100 K, and relaxed it. r²SCAN in our DFT code at 500 eV (PAW, Γ point, dipole correction) then relaxed it for up to 12 steps, towards 0.12 eV/Å. Atoms tagged 0 stayed where the potentials put them, and those tagged 2 moved as one body. The undoped stacks' and crystalline oxides' values were calculated beforehand in our DFT code, with the same PAW files. A threshold shift is the vacuum step of a blank, which is the same stack with a layer of HfO₂, less this stack's. The learned potential is poor for open 4f shells, so it melted Y in place of Sm, and only the DFT relaxation tells the two apart. There Sm is trivalent, with its 4f electrons held in the core, so their levels are left out of the gap.", "check_against_measurements": "This method missed its check: for six elements, differences between mean shifts were 0.32 V off, where 0.25 was allowed and predicting no change gives 0.44. That supports a large change's direction, and not its size. The other quantities are unchecked. No measured shift was compared for Sm.", "limits": "There is no silicon channel, gate metal or fixed charge, and the layer was put at the interface by hand. The potentials have no explicit long-range electrostatics. PET-MAD's energies favour large dipoles more than r²SCAN's do, so it probably exaggerates differences between layers. The slab's free faces can set its gap. The melt's height is fixed by an assumed volume for each oxide, which the added thickness mostly repeats.", "note": "This is one small glass. Its step scatters from glass to glass by 0.6 to 1.2 V, depending on the layer, so only the mean of many is a prediction. A state's shares are as our DFT code divides it among the atoms, and another division would give other shares.", "caution": "Some of these results are doubtful; see the notes after them.", "zero_of_the_shifts": "The blank only adds HfO₂ to HfO₂, which should shift nothing, yet its vacuum step lies 0.26 ± 0.05 V from that of the stack with no layer, for an unknown cause. So the zero of these shifts is unsure by about that much, and those from the blank were mostly more negative than the measured ones.", "threshold_shift_of_all_cells_V": {"mean": -0.351, "standard_error": 0.07, "cells": 128, "mean_from_the_stack_with_no_layer": -0.087}, "r2SCAN": {"vacuum_step_hafnia_less_silica_eV": -0.879, "slab_gap_eV": 4.229, "highest_filled_state_shares": {"O": 0.96, "Si": 0.0, "Hf": 0.04, "Sm": 0.0, "Ta": 0.0}, "lowest_empty_state_shares": {"O": 0.35, "Si": 0.0, "Hf": 0.15, "Sm": 0.03, "Ta": 0.46}, "threshold_shift_V": -0.95, "largest_force_left_eV_per_angstrom": 0.383, "dopants": {"Sm": {"effective_coordination_number": 5.9, "oxygen_bond_angstrom": 2.35, "share_of_its_oxygens_on_Si": 0.48, "share_of_its_oxygens_on_Hf": 0.67}, "Ta": {"effective_coordination_number": 5.4, "oxygen_bond_angstrom": 1.972, "share_of_its_oxygens_on_Si": 0.08, "share_of_its_oxygens_on_Hf": 1.0}}, "Si_O_Si_bridges": 41, "oxygens_on_one_Si": 14, "O_O_bonds": 0}, "structure_from_the_learned_potentials": {"cell_angstrom": [10.5, 10.5, 29.0], "elements": "O O Si O O Si O O O O Si Si O Si O O Si Si Si O Si O O O Si Si O O O O Si Si O O O O Si O O O O O Si O Si Si O Si O O O O Si O O O O O O O O Si O Si Si Si O O Si O O O O O Hf O O O O O O Hf Hf Hf Hf O Hf Hf O O O O O O O Hf O Hf O O O O O O Hf O Hf Hf O O Hf O Hf O O O O O Hf Hf Hf O O Hf O O O Hf O O O Hf Hf O O Hf O O O O Hf Hf O O O Sm Sm O O O O O O Sm Ta O Sm Ta Sm Sm O O O O O O", "tags": "1001110011011110011100101001010001101000000101000011000101100111111101012112212121111221111122222121122112221122212211111111222211122122121122221111111111111111111111", "positions_angstrom": [[10.337, 5.908, 10.78], [4.109, 6.675, 7.252], [1.584, 4.051, 7.775], [7.977, 8.669, 12.221], [7.761, 5.903, 10.464], [3.609, 6.515, 10.703], [2.352, 7.379, 5.499], [8.678, 5.124, 7.392], [3.386, 2.284, 9.805], [8.938, 3.753, 9.52], [1.629, 8.667, 6.219], [9.039, 4.892, 10.727], [0.162, 7.606, 12.873], [2.035, 8.714, 9.381], [2.316, 10.396, 13.8], [1.655, 8.47, 7.846], [7.398, 9.168, 8.308], [10.266, 6.971, 14.39], [8.162, 9.978, 11.338], [0.37, 2.012, 13.846], [3.836, 0.393, 6.077], [2.869, 3.189, 7.307], [0.397, 2.354, 16.865], [0.127, 3.354, 7.611], [2.707, 3.69, 10.319], [7.943, 5.652, 6.028], [7.91, 9.407, 5.208], [0.866, 8.318, 10.441], [6.96, 10.434, 7.388], [2.401, 10.284, 9.588], [5.672, 6.67, 7.672], [6.789, 10.482, 5.767], [5.194, 10.15, 5.527], [4.824, 0.228, 10.323], [5.218, 6.707, 10.993], [5.534, 3.272, 6.434], [0.769, 7.032, 11.451], [0.074, 8.82, 5.732], [6.182, 8.06, 8.368], [6.534, 6.389, 6.341], [7.602, 4.289, 5.156], [2.514, 9.981, 5.825], [3.943, 3.288, 6.078], [3.289, 7.725, 9.675], [9.007, 8.393, 5.934], [4.053, 3.863, 15.133], [3.984, 0.674, 7.682], [2.973, 6.073, 6.246], [8.116, 2.613, 7.059], [3.692, 1.853, 5.323], [2.031, 3.478, 11.719], [1.556, 4.216, 9.348], [9.042, 3.619, 7.907], [3.614, 4.779, 5.424], [7.008, 1.477, 5.123], [5.992, 4.25, 11.335], [8.846, 6.849, 5.381], [2.336, 6.577, 11.742], [6.944, 3.378, 13.744], [8.65, 8.45, 7.532], [5.913, 5.393, 8.64], [3.663, 0.773, 9.289], [9.494, 0.292, 11.772], [5.94, 4.368, 12.965], [5.351, 0.218, 11.857], [6.191, 5.535, 10.304], [8.99, 4.075, 12.077], [4.566, 1.195, 12.926], [7.038, 2.917, 5.893], [7.879, 9.677, 9.756], [1.665, 5.462, 6.997], [6.946, 0.575, 11.802], [0.42, 5.818, 23.871], [0.788, 5.092, 16.792], [3.109, 4.044, 19.775], [8.061, 7.56, 21.862], [5.34, 0.564, 22.057], [1.831, 0.033, 18.317], [8.105, 2.308, 23.816], [6.698, 4.171, 16.919], [0.415, 2.318, 23.876], [0.526, 3.749, 15.342], [2.944, 7.382, 19.677], [0.149, 6.012, 18.37], [5.386, 5.64, 17.613], [0.413, 9.321, 23.877], [6.813, 4.059, 23.444], [8.08, 7.612, 19.571], [9.033, 9.251, 20.24], [8.632, 0.376, 14.425], [4.768, 0.831, 18.189], [1.433, 7.752, 18.311], [8.061, 4.057, 21.858], [8.105, 9.304, 23.822], [5.34, 4.064, 22.054], [1.563, 7.57, 23.448], [0.09, 0.566, 22.06], [3.212, 0.621, 19.568], [2.811, 7.575, 21.861], [1.696, 2.475, 19.484], [0.184, 10.349, 15.965], [8.061, 0.556, 21.864], [5.34, 7.567, 22.056], [4.254, 7.382, 18.124], [4.206, 10.188, 14.387], [0.088, 7.569, 22.061], [4.225, 2.315, 22.343], [6.811, 7.56, 23.446], [3.768, 9.268, 20.153], [4.436, 3.994, 13.528], [1.561, 0.569, 23.451], [8.11, 5.804, 23.817], [9.476, 2.313, 22.345], [6.749, 9.045, 18.727], [5.664, 2.312, 23.871], [2.856, 9.32, 23.821], [5.083, 9.313, 12.743], [1.709, 5.571, 19.612], [7.971, 4.197, 19.76], [1.534, 9.187, 16.832], [9.133, 1.206, 16.12], [9.411, 0.822, 18.216], [6.39, 5.826, 13.581], [5.436, 8.801, 17.181], [2.812, 4.067, 21.858], [2.861, 5.819, 23.812], [2.858, 2.322, 23.819], [9.478, 5.813, 22.344], [2.488, 3.423, 14.957], [9.569, 4.028, 18.462], [4.136, 5.796, 20.232], [9.474, 9.316, 22.348], [6.81, 0.559, 23.448], [4.396, 3.881, 18.233], [5.668, 5.813, 23.868], [4.228, 5.816, 22.339], [9.292, 5.879, 20.215], [0.09, 4.064, 22.06], [6.776, 2.643, 19.216], [9.165, 7.269, 17.996], [1.566, 4.066, 23.446], [4.224, 9.316, 22.346], [5.663, 9.312, 23.874], [2.811, 0.573, 21.864], [4.74, 2.51, 15.794], [8.7, 2.168, 12.966], [7.842, 4.964, 15.127], [6.271, 7.129, 16.507], [4.083, 2.323, 20.318], [3.717, 4.964, 10.215], [10.347, 5.357, 14.33], [9.025, 3.114, 15.322], [7.184, 1.289, 16.905], [0.086, 10.01, 13.738], [5.781, 2.375, 17.489], [9.248, 2.337, 20.264], [2.435, 2.111, 13.158], [10.486, 2.322, 18.709], [7.758, 0.462, 19.604], [6.829, 8.005, 13.835], [8.68, 7.181, 14.696], [6.828, 5.788, 19.212], [3.467, 9.361, 16.19], [4.326, 5.212, 15.915], [5.89, 9.508, 15.322], [0.72, 7.898, 15.307]]}, "structure_after_r2SCAN": {"cell_angstrom": [10.5, 10.5, 29.0], "elements": "O O Si O O Si O O O O Si Si O Si O O Si Si Si O Si O O O Si Si O O O O Si Si O O O O Si O O O O O Si O Si Si O Si O O O O Si O O O O O O O O Si O Si Si Si O O Si O O O O O Hf O O O O O O Hf Hf Hf Hf O Hf Hf O O O O O O O Hf O Hf O O O O O O Hf O Hf Hf O O Hf O Hf O O O O O Hf Hf Hf O O Hf O O O Hf O O O Hf Hf O O Hf O O O O Hf Hf O O O Sm Sm O O O O O O Sm Ta O Sm Ta Sm Sm O O O O O O", "tags": "1001110011011110011100101001010001101000000101000011000101100111111101012112212121111221111122222121122112221122212211111111222211122122121122221111111111111111111111", "positions_angstrom": [[10.388, 5.823, 10.587], [4.109, 6.675, 7.252], [1.584, 4.051, 7.775], [8.44, 8.542, 12.045], [7.78, 5.869, 10.466], [3.692, 6.426, 10.626], [2.352, 7.379, 5.499], [8.678, 5.124, 7.392], [3.315, 2.169, 9.94], [8.903, 3.698, 9.514], [1.629, 8.667, 6.219], [9.061, 4.852, 10.699], [0.306, 7.126, 12.88], [2.078, 8.644, 9.392], [2.488, 9.977, 13.62], [1.655, 8.47, 7.846], [7.398, 9.168, 8.308], [10.362, 6.455, 14.366], [8.335, 9.899, 11.224], [0.446, 1.593, 13.586], [3.836, 0.393, 6.077], [2.869, 3.189, 7.307], [0.51, 1.589, 16.575], [0.127, 3.354, 7.611], [2.721, 3.689, 10.334], [7.943, 5.652, 6.028], [7.91, 9.407, 5.208], [0.961, 8.214, 10.516], [6.96, 10.434, 7.388], [2.453, 10.212, 9.648], [5.672, 6.67, 7.672], [6.789, 10.482, 5.767], [5.194, 10.15, 5.527], [4.938, 0.162, 10.225], [5.278, 6.601, 10.999], [5.534, 3.272, 6.434], [0.866, 6.804, 11.387], [0.074, 8.82, 5.732], [6.182, 8.06, 8.368], [6.534, 6.389, 6.341], [7.602, 4.289, 5.156], [2.514, 9.981, 5.825], [3.943, 3.288, 6.078], [3.356, 7.67, 9.64], [9.007, 8.393, 5.934], [4.157, 3.128, 14.894], [3.984, 0.674, 7.682], [2.973, 6.073, 6.246], [8.116, 2.613, 7.059], [3.692, 1.853, 5.323], [2.079, 3.584, 11.756], [1.567, 4.17, 9.349], [9.042, 3.619, 7.907], [3.614, 4.779, 5.424], [7.008, 1.477, 5.123], [6.054, 4.088, 11.228], [8.846, 6.849, 5.381], [2.436, 6.41, 11.653], [6.971, 3.113, 13.674], [8.65, 8.45, 7.532], [5.913, 5.393, 8.64], [3.707, 0.708, 9.295], [9.653, 0.282, 11.46], [5.98, 4.1, 12.878], [5.472, 0.031, 11.777], [6.232, 5.427, 10.284], [9.049, 4.106, 12.081], [4.645, 0.953, 12.814], [7.038, 2.917, 5.893], [7.914, 9.65, 9.703], [1.665, 5.462, 6.997], [7.072, 0.395, 11.743], [0.527, 4.997, 23.555], [1.221, 4.252, 16.718], [3.104, 3.258, 19.494], [8.167, 6.738, 21.546], [5.447, -0.257, 21.741], [1.61, -0.464, 18.175], [8.212, 1.487, 23.501], [6.774, 3.401, 16.91], [0.522, 1.497, 23.56], [0.643, 3.111, 15.197], [2.949, 6.627, 19.401], [0.286, 5.205, 18.112], [5.366, 4.867, 17.61], [0.52, 8.5, 23.561], [6.92, 3.238, 23.128], [8.159, 6.739, 19.23], [9.148, 8.362, 19.898], [8.632, -0.048, 14.102], [4.828, 0.056, 17.958], [1.403, 7.093, 18.159], [8.167, 3.236, 21.543], [8.212, 8.484, 23.507], [5.446, 3.243, 21.738], [1.669, 6.748, 23.132], [0.197, -0.255, 21.744], [3.233, -0.099, 19.306], [2.917, 6.754, 21.545], [1.763, 1.732, 19.348], [0.181, 9.668, 15.605], [8.167, -0.265, 21.548], [5.446, 6.746, 21.74], [4.172, 6.607, 17.793], [4.28, 9.978, 14.398], [0.195, 6.748, 21.745], [4.331, 1.494, 22.027], [6.918, 6.739, 23.131], [3.781, 8.51, 19.815], [4.498, 3.577, 13.334], [1.667, -0.252, 23.135], [8.216, 4.982, 23.501], [9.583, 1.492, 22.03], [6.768, 8.161, 18.478], [5.77, 1.491, 23.555], [2.963, 8.499, 23.506], [5.263, 9.125, 12.595], [1.765, 4.853, 19.46], [8.148, 3.344, 19.408], [1.501, 8.582, 16.63], [9.141, 0.613, 15.84], [9.431, -0.025, 17.853], [6.396, 5.55, 13.492], [5.415, 8.002, 16.96], [2.918, 3.246, 21.542], [2.968, 4.998, 23.496], [2.965, 1.501, 23.504], [9.585, 4.992, 22.029], [2.591, 2.732, 14.684], [9.751, 3.153, 18.176], [4.244, 5.002, 19.831], [9.581, 8.495, 22.033], [6.916, -0.262, 23.132], [4.398, 3.026, 17.972], [5.774, 4.992, 23.552], [4.335, 4.995, 22.024], [9.414, 5.059, 19.906], [0.197, 3.243, 21.744], [6.83, 1.817, 19.022], [9.135, 6.212, 17.587], [1.672, 3.246, 23.13], [4.33, 8.495, 22.031], [5.77, 8.491, 23.559], [2.918, -0.248, 21.549], [4.776, 1.641, 15.46], [8.766, 2.023, 12.809], [7.866, 4.681, 15.208], [6.343, 6.303, 16.444], [4.164, 1.535, 20.027], [3.792, 4.892, 10.072], [10.319, 4.839, 14.449], [9.094, 2.577, 15.196], [7.213, 0.578, 16.626], [0.115, 9.602, 13.327], [5.846, 1.652, 17.311], [9.38, 1.486, 19.941], [2.465, 1.682, 12.633], [10.659, 1.332, 18.413], [7.761, -0.384, 19.289], [6.975, 7.726, 13.501], [8.809, 6.865, 14.558], [6.917, 4.968, 19.073], [3.415, 8.882, 16.094], [4.524, 4.369, 15.804], [5.814, 8.834, 15.174], [0.917, 7.113, 15.369]]}, "notes_on_the_results": {"known_limit": "Where our DFT code holds a lanthanide's 4f shell in the core, it uses pslibrary's PAW files with an added f projector. That projector was set by agreement with VASP, so a repeat in VASP isn't wholly independent. "}, "run_times": ["melt and quench of 2 cells with the learned potential PET-MAD, 64 runs (166 atoms): 3,091 to 5,809 s each on 4 vCPUs (AMD EPYC, Intel Xeon).", "r²SCAN relaxation in our DFT code, 128 runs (166 atoms): 147 to 1,119 s each on 16 vCPUs (AMD EPYC, Intel Xeon).", "HSE06 single point in our DFT code, 4 runs (166 atoms): 480 to 665 s each on 16 vCPUs (AMD EPYC)."]}